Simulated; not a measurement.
{"formula": "Ca2Pd5Zn2In", "space_group": "P4/mbm", "property": "Bader charges", "method": {"name": "r²SCAN, with Bader's analysis of the density", "program": "our DFT code", "known_error": "In our tests on over 100 crystals, our DFT code's and VASP's mean charges of an element differed by 0.01 e in the median, and by about 0.3 e at most, in perchlorates, where our DFT code's match a calculation with all the electrons."}, "notes": ["A Bader charge is not an oxidation state: in a salt it's usually smaller, and in an alloy it also counts how the atoms share the space.", "Our own script averages the atoms' charges, and gives any maximum of the density on a bond between two like atoms of a non-metal or metalloid to those atoms.", "Electrons between the atoms, as in an electride, count as an atom's unless the density has a maximum there."], "values": {"mean_charges_e": {"Ca": 1.39, "Pd": -0.71, "Zn": 0.16, "In": 0.44}, "mean_basin_volumes_Å3": {"Ca": 13.0, "Pd": 21.3, "Zn": 13.1, "In": 18.8}}, "structure": {"cell": {"a": 9.779, "c": 3.712}, "sites": [["Ca", "4g", 0.1751, 0.6751, 0], ["Pd", "2c", 0, 0.5, 0.5], ["Pd", "8j", 0.0675, 0.2069, 0.5], ["Zn", "4g", 0.3775, 0.8775, 0], ["In", "2a", 0, 0, 0]], "relaxed_in": "r²SCAN", "starting_structure": "a calculated one from the Alexandria database"}, "ground_state": {"method": "r²SCAN", "program": "our DFT code", "energy_above_hull_meV_per_atom": 3, "magnetic_order": "none"}, "run_times": {"this_property": ["Our DFT code, r²SCAN single point with Bader charges (20 atoms, 252 k-points): 28 s on 16 vCPUs (Intel Xeon)."]}}